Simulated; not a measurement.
{"formula": "Na4PuO4(OH)3·2H2O", "space_group": "P-1", "property": "core-level shift in X-ray photoemission", "of": {"line": "O 1s", "reference": "IrO₂, in space group 136"}, "method": {"name": "r²SCAN without spin–orbit coupling, with a core electron taken out of one atom in a supercell of 84 atoms, and the valence electrons relaxed (ΔSCF). Our own script subtracts the reference crystal's result", "program": "VASP 6.6.1, with our DFT code and pydefect 0.10.1 for a charged supercell's images", "known_error": "Our only tests on magnets were ten lines of Fe, Co, Ni, NiO, Co₃Sn₂S₂, CuBi₂O₄ and VN (to which r²SCAN gives moments), of which divalent Cu's lay 1.5 eV below the measured one, and the others from 0.7 below to 0.4 above, while in ionic oxides without moments most lines were about 1 eV too high."}, "notes": ["The hole leaves the supercell charged. The screening part includes a correction of +0.79 eV for its periodic images, with the electrons' permittivity of 2.6 to 2.7 that our DFT code gives in PBEsol+U.", "Counted from the valence band's top, as the known error's measurements of such crystals are too, a shift tells as much of that top as of the atom's charge. Counted from the Fermi level, as most spectra are, the line would lie higher by up to that top's real distance from the conduction band. The top is r²SCAN's, whose error differs between kinds of state, so a small shift between two crystals with unlike tops may be the functional's.", "The f states of Pu are treated as ordinary bands, without spin–orbit coupling or a correction for their correlation. If they lie at the valence band's top, the energy, which is counted from there, is less sure than usual.", "The sites of O are numbered as the structure lists them, and a value without a site is the mean over its atoms.", "A positive shift is a higher binding energy than the reference's. The initial-state part is from the level's depth in the ground state, and the screening part is positive where the hole is screened less well than in the reference. Satellites, vibrations and surfaces are left out.", "The level's depth is from the crystal's own cell, and the screening part from two runs of the supercell with the same settings, with the hole and without. There the hole's atom is a species of its own, and the others may have softer PAW files.", "The reference was calculated at its measured structure.", "The remaining notes are on the crystal's structure and ground state.", "A partly filled 5f shell has several states in r²SCAN, and a calculation can end in one that is up to 0.1 eV per atom above the lowest, with another gap and another ranking of the magnetic orders.", "r²SCAN puts the filled 5f levels of plutonium too high and the empty ones too low, so the real gap may be much wider than r²SCAN's, as it was by 1.5 to 2 eV in our tests of three dioxides.", "With spin–orbit coupling a gap in r²SCAN is usually too narrow, so it needn't be nearer the real one than the gap without.", "r²SCAN can choose the wrong magnetic order, or give one to a crystal that really has none."], "caution": "The crystal's structure or ground state is in some doubt; see the notes after the results.", "structure": {"cell": {"a": 5.902, "b": 8.029, "c": 10.823, "alpha": 104.33, "beta": 101.17, "gamma": 106.42}, "sites": [["Na", "2i", 0.0241, 0.2193, 0.0931], ["Na", "2i", 0.1146, 0.3518, 0.4249], ["Na", "2i", 0.2895, 0.0329, 0.584], ["Na", "2i", 0.4465, 0.1591, 0.9243], ["Pu", "2i", 0.1351, 0.9144, 0.2485], ["O", "2i", 0.017, 0.1979, 0.5964], ["O", "2i", 0.0788, 0.9477, 0.7471], ["O", "2i", 0.1081, 0.2722, 0.8958], ["O", "2i", 0.2504, 0.5801, 0.637], ["O", "2i", 0.2566, 0.6327, 0.8836], ["O", "2i", 0.2912, 0.0362, 0.0932], ["O", "2i", 0.3161, 0.4506, 0.2789], ["O", "2i", 0.3515, 0.7812, 0.2411], ["O", "2i", 0.3771, 0.1038, 0.3916], ["H", "2i", 0.0873, 0.3304, 0.6312], ["H", "2i", 0.206, 0.5101, 0.8914], ["H", "2i", 0.2534, 0.6135, 0.7864], ["H", "2i", 0.3511, 0.687, 0.6217], ["H", "2i", 0.327, 0.5688, 0.2665], ["H", "2i", 0.4272, 0.147, 0.1471], ["H", "2i", 0.4895, 0.4545, 0.3096]], "relaxed_in": "r²SCAN", "starting_structure": "a measured one from the Crystallography Open Database"}, "values": {"binding_energy_from_the_valence_band_top_eV": 529.15, "binding_energy_shift_eV": -0.85, "initial_state_part_eV": -3.3, "screening_part_eV": 2.45, "binding_energy_from_the_valence_band_top_by_site_eV": {"O1": 528.91, "O2": 528.52, "O3": 528.68, "O4": 528.66, "O5": 530.51, "O6": 529.36, "O7": 530.44, "O8": 528.54, "O9": 528.69}, "binding_energy_shift_by_site_eV": {"O1": -1.09, "O2": -1.48, "O3": -1.32, "O4": -1.34, "O5": 0.51, "O6": -0.64, "O7": 0.44, "O8": -1.46, "O9": -1.31}, "initial_state_part_by_site_eV": {"O1": -3.74, "O2": -3.08, "O3": -2.95, "O4": -4.31, "O5": -3.09, "O6": -3.41, "O7": -3.15, "O8": -3.05, "O9": -2.92}, "screening_part_by_site_eV": {"O1": 2.65, "O2": 1.6, "O3": 1.63, "O4": 2.97, "O5": 3.6, "O6": 2.77, "O7": 3.59, "O8": 1.59, "O9": 1.61}, "counted_from": "the valence band's top", "reference_counted_from": "the Fermi level"}, "ground_state": {"method": "r²SCAN", "program": "our DFT code", "energy_above_hull_meV_per_atom": 0, "magnetic_order": "ferromagnetic", "kind_of_order_is_decided_in_this_method": false}, "notes_on_the_results": {"notes": ["The spins were started in the crystal's ferromagnetic order. The reference, IrO₂, is calculated with no moments allowed, so any shift includes what the moments themselves do. With the hole, the moments of other atoms changed markedly, which they may have no time to do in photoemission, so the energy may be too low.", "The remaining notes are on the crystal's structure and ground state.", "The ground state's moments on plutonium are the spins alone, without the orbital moments that spin–orbit coupling brings. The real moments on plutonium, and their order, may be quite different, or they may vanish.", "The magnetic order is undecided, since the lowest states are too close to rank with confidence."]}, "run_times": {"this_property": ["Our DFT code, PBEsol+U DFPT permittivity and Born charges with their ground state (42 atoms, 48 k-points, 192-point k-mesh for the field's response in a reduced basis, spin-polarised): 11 min on 32 vCPUs (Intel Xeon).", "pydefect, image-charge correction: 2 s on 4 vCPUs (AMD EPYC).", "Its runs, timed or not, include those on its reference."]}}